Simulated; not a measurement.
{"formula": "AuCrSe4", "space_group": "P2/m", "property": "electronic permittivity and Born charges", "method": {"name": "HSE06 perturbation theory, with the ions held, on the structure from r²SCAN, in its magnetic order", "program": "dft", "known_error": "In our tests of HSE06 on 15 magnetic insulators, beside four in which it gave no value or didn't finish, the electronic permittivity was typically 6% from the measured one, and no crystal's mean error was much over 10%, except in two compounds of Eu, whose values were 20 and 51% too high."}, "notes": ["The indices and the reflectance, at normal incidence, hold well below the gap and above the vibrations, and the polarisability is by Clausius and Mossotti's relation. A single permittivity is a mean over directions, and the single index and the reflectance follow from the mean electronic permittivity. The principal indices are listed lowest first, and the birefringence is their spread.", "Tensors have x along a and y in the plane of a and b, and a Born tensor is that of the atom at its site's listed position, with a row for each direction of the field. An element's sites are numbered in the structure's order.", "The structure's stability wasn't tested in HSE06.", "The values leave out spin–orbit coupling.", "The remaining notes are on the crystal's structure and ground state.", "r²SCAN can choose the wrong magnetic order, or give one to a crystal that really has none."], "caution": "Some of these results are doubtful; see the notes after them.", "structure": {"cell": {"a": 5.088, "b": 3.716, "c": 7.206, "beta": 91.69}, "sites": [["Au", "1a", 0, 0, 0], ["Cr", "1f", 0, 0.5, 0.5], ["Se", "2m", 0.3089, 0, 0.3961], ["Se", "2n", 0.2089, 0.5, 0.8244]], "relaxed_in": "r²SCAN", "starting_structure": "a calculated one, made by putting other elements into a structure from the Materials Project or the Crystallography Open Database and relaxing it with the learned potential PET-OMat"}, "values": {"electronic_permittivity": 12.2, "refractive_index": 3.5, "principal_refractive_indices": [3.136, 3.436, 3.885], "birefringence": 0.749, "reflectance_below_the_gap": 0.309, "electronic_polarisability_Å3_per_formula_unit": 25.7, "electronic_permittivity_tensor": [[10.3, 0, -0.9], [0, 15.1, 0], [-0.9, 0, 11.3]], "born_charges_e": [{"site": "Au", "mean": 1.26, "tensor": [[-0.02, 0, -0.44], [0, 3.26, 0], [-0.27, 0, 0.54]]}, {"site": "Cr", "mean": 1.86, "tensor": [[1.72, 0, -1.01], [0, 2.03, 0], [0.58, 0, 1.82]]}, {"site": "Se1", "mean": -0.8, "tensor": [[-0.91, 0, 0.86], [0, -1.45, 0], [0.41, 0, -0.04]]}, {"site": "Se2", "mean": -0.76, "tensor": [[0.06, 0, -0.13], [0, -1.2, 0], [-0.56, 0, -1.14]]}]}, "ground_state": {"method": "r²SCAN", "program": "dft", "energy_above_hull_meV_per_atom": 0, "magnetic_order": "antiferromagnetic"}, "notes_on_the_results": {"notes": ["Those differ slightly, which adds to the error of any difference between the runs, and can by itself fail a check.", "The field's first k-mesh was too coarse, so HSE06's response is from a finer one.", "Where the gap without exact exchange is narrow or closed, as it is here, HSE06's electronic permittivity can be far off.", "The remaining notes are on the crystal's structure and ground state.", "Calculated moments can open a gap as narrow as this crystal's in one that is really a metal, as r²SCAN's do in TaSe₂, though a real gap may also be wider."]}, "run_times": {"this_property": ["HSE06 single point (12 atoms, 36 k-points, spin-polarised): 89 s on 16 vCPUs (AMD EPYC).", "HSE06 DFPT permittivity and Born charges with their ground state (12 atoms, 36 k-points, spin-polarised): 49 min on 32 vCPUs (AMD EPYC).", "PBEsol+U single point, 13 runs (12 atoms, spin-polarised): from 12 s (24 k-points, light settings) to 33 s (144 k-points) on 4 vCPUs (AMD EPYC), summing to 3.9 min.", "PBEsol+U single point (12 atoms, 330 k-points, spin-polarised): 29 s on 16 vCPUs (AMD EPYC).", "PBEsol+U search for the lowest filling of the orbitals, 2 runs (12 atoms, 12 k-points, spin-polarised, light settings): 6 to 7 s each on 4 vCPUs (AMD EPYC).", "PBEsol+U single point with band energies, 3 runs (12 atoms, 330 k-points, spin-polarised): from 26 s (bands at 30 k-points) to 48 s (bands at 261 k-points) on 16 vCPUs (AMD EPYC), summing to 1.7 min.", "HSE06 DFPT permittivity and Born charges with their ground state (12 atoms, 120 k-points, further k-points of its own for the field's response, spin-polarised): 2.3 h on 32 vCPUs (Intel Xeon).", "Together these used 101 vCPU-hours."]}}